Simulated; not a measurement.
{"formula": "Hf4RhPd3", "space_group": "Pm", "property": "electric field gradients and quadrupole couplings", "method": {"name": "r²SCAN", "program": "our DFT code", "known_error": "In our tests on 74 crystals, 83 quadrupole couplings of various elements lay typically 10% from the measured ones, and within 25% four times in five, though small ones can be far off."}, "notes": ["The gradients are for atoms at rest. Vzz is the tensor's principal value of largest size. A coupling is the size of eQVzz/h, for the isotope's tabulated quadrupole moment Q (Stone, IAEA, INDC(NDS)-0833, 2021). A site's number counts its element's sites in the structure's order.", "Spin–orbit coupling is left out, which can move the gradients at and beside Hf. In our tests it moved some heavy elements' by next to nothing, and Bi's in Bi₂Se₃ by over half."], "caution": "Some of these results are doubtful; see the notes after them.", "values": {"sites": {"Hf1": {"Vzz_1e21_V_per_m2": -14.1, "asymmetry": 0.94, "Vzz_axis": "at 49° to its shortest bond (to Rh)", "isotope": "177Hf", "quadrupole_coupling_size_MHz": 1147, "highest_NQR_line_MHz": 223}, "Hf2": {"Vzz_1e21_V_per_m2": 17.3, "asymmetry": 0.84, "Vzz_axis": "at 34° to its shortest bond (to Pd)", "isotope": "177Hf", "quadrupole_coupling_size_MHz": 1408, "highest_NQR_line_MHz": 279}, "Hf3": {"Vzz_1e21_V_per_m2": 14.4, "asymmetry": 0.42, "Vzz_axis": "at 63° to its shortest bond (to Rh)", "isotope": "177Hf", "quadrupole_coupling_size_MHz": 1177, "highest_NQR_line_MHz": 248}, "Hf4": {"Vzz_1e21_V_per_m2": 17.9, "asymmetry": 0.42, "Vzz_axis": "at 32° to its shortest bond (to Pd)", "isotope": "177Hf", "quadrupole_coupling_size_MHz": 1455, "highest_NQR_line_MHz": 306}, "Rh": {"Vzz_1e21_V_per_m2": 8.56, "asymmetry": 0.01}, "Pd1": {"Vzz_1e21_V_per_m2": 6.95, "asymmetry": 0.2, "isotope": "105Pd", "quadrupole_coupling_size_MHz": 111, "highest_NQR_line_MHz": 33.0}, "Pd2": {"Vzz_1e21_V_per_m2": 8.46, "asymmetry": 0.2, "isotope": "105Pd", "quadrupole_coupling_size_MHz": 135, "highest_NQR_line_MHz": 40.2}, "Pd3": {"Vzz_1e21_V_per_m2": 8.75, "asymmetry": 0.19, "isotope": "105Pd", "quadrupole_coupling_size_MHz": 140, "highest_NQR_line_MHz": 41.6}}}, "structure": {"cell": {"a": 5.402, "b": 4.404, "c": 6.147, "beta": 90.31}, "sites": [["Hf", "1a", 0, 0, 0], ["Hf", "1a", 0.2268, 0, 0.5027], ["Hf", "1b", 0.5119, 0.5, 0.1467], ["Hf", "1b", 0.7109, 0.5, 0.6598], ["Rh", "1a", 0.5239, 0, 0.8749], ["Pd", "1a", 0.7087, 0, 0.3768], ["Pd", "1b", 0.0236, 0.5, 0.2873], ["Pd", "1b", 0.1995, 0.5, 0.7805]], "relaxed_in": "r²SCAN", "starting_structure": "a guess, made by putting other elements into another crystal's structure, and relaxing or resizing it with learned potentials"}, "ground_state": {"method": "r²SCAN", "program": "our DFT code", "energy_above_hull_meV_per_atom": 14, "magnetic_order": "none"}, "notes_on_the_results": {"notes": ["The gradient at Pd1, Pd2 and Pd3 is what is left of large parts that cancel. In our repeats of gradients over 0.3 × 10²¹ V/m² that passed our other checks, our DFT code's and VASP's sizes differed by over a quarter at 3 of 36 sites of Pd and 12 of 55 of Pt.", "At Rh, Pd1, Pd2 and Pd3, a coarser mesh of k-points may change the gradient by up to a quarter, or by 0.04 × 10²¹ V/m² where it is small.", "Where the asymmetry is near 1, Vzz's sign and axis say little."]}, "run_times": {"this_property": ["Our DFT code, r²SCAN single point with electric field gradients, 2 runs (8 atoms): 46 s (1,296 k-points) and 84 s (2,688 k-points) on 16 vCPUs (AMD EPYC)."]}}